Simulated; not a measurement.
{"reaction": "YI3 + NH3 → YI2(NH2) + HI", "what": "Exchange of I in yttrium triiodide with NH3, in the gas", "ligands": {"NH2": "amido"}, "about": "Each species is calculated as one uncharged molecule in vacuum, in its lowest form found, whatever its form in a real solid, liquid or vapour. Molecules are chosen to fill series, and some have never been made.", "series": ["Exchange of I in MI3 with NH3, in the gas", "Exchange of X in YX3 with NH3, in the gas"], "method": {"program": "The DFT code, in Gaussian basis sets, with all electrons and scalar relativity (X2C).", "structures": "Shapes, conformers and spins were searched with the learned potential OrbMol-v2. The lowest few of each spin were then relaxed in PBE0-D3(BJ), which also gave the harmonic vibrations. That used x2c-TZVPPall on C and H, and the energies' basis on other atoms.", "energies": "Single points on those structures, each with a search for lower electronic states, in x2c-TZVPPall (quadruple zeta from K on) with added diffuse functions, and with no counterpoise correction. Open shells are unrestricted, and so is a singlet where that lowers it. Each species has the spin that is lowest in ωB97M-V, which is the main method. ωB97M(2) is a double hybrid.", "CCSD(T)": "On restricted Hartree–Fock orbitals, in x2c-TZVPPall, plus MP2's change on going to x2c-QZVPPall with added diffuse functions. Hf to Hg instead have cc-pwCVTZ-PP and cc-pwCVQZ-PP, with core potentials. The valence is correlated, with any shells just under it, and the rest is frozen. It isn't extrapolated to a complete basis.", "thermal_terms": "An ideal gas at 1 bar, of rigid rotors with PBE0-D3(BJ)'s unscaled harmonic vibrations. The entropy of modes under about 100 cm⁻¹ is damped by Grimme's formula. Only one conformer counts, so entropies and free energies of floppy molecules are rough. All the methods share these terms, and the spin–orbit shift.", "charges_and_bond_orders": "Intrinsic charges and spin populations come from the DFT code's own form of intrinsic atomic orbitals, and bond orders are Wiberg–Mayer indices in similar orbitals.", "spin_orbit_coupling": "Its shift is that of self-consistent two-component PBE0, in a triple-zeta basis with spin–orbit core potentials on heavy atoms. A light degenerate radical has its first-order lowering instead, and a free F, Cl or Br atom has its hydride's shift plus that lowering (an atom's from the DFT code's built-in PBE atom)."}, "check_against_measurements": "This reaction counts as unchecked, as the check had too few cases like it. On 30 measured exchange enthalpies (nearly all the mean, per ligand, of replacing all of a centre's halides, methyls or hydrides with HF or water), ωB97M-V is off by a mean of 5 kJ/mol (11%), and passes the marks that were set beforehand.", "check_of_the_search": "Of 139 random reactions that were searched again, with 2.5 times the effort and other random starts, 0 of 263 species and 2 of 32 saddles came out over 4 kJ/mol lower. The largest fall in a barrier was 41 kJ/mol (13%). The reaction enthalpies moved by a mean of 0.1 kJ/mol (0.04%). That leaves out 1 whose repeat hadn't ended.", "products_less_reactants": {"enthalpy_at_298_K_kJ_per_mol": {"ωB97M-V": 93.6, "PBE0-D3(BJ)": 100.4, "r²SCAN-D4": 97.4, "ωB97M(2)": 101.5, "CCSD(T)": 99.6}, "agreement": "The 5 values agree on its sign. They span 8 kJ/mol, or 8% of ωB97M-V's.", "its_parts_kJ_per_mol": {"ωB97M-V electronic energy": 108.2, "spin–orbit shift": 0.1, "PBE0-D3(BJ) zero-point energy": -14.4, "heating to 298 K": -0.3}, "PBE0-D3(BJ)_entropy_at_298_K_J_per_mol_K": 12, "ωB97M-V_Gibbs_energy_at_1_bar_kJ_per_mol": {"298 K": 90, "500 K": 86, "700 K": 82}, "D3(BJ)_dispersion's_part_of_PBE0's_value_kJ_per_mol": 2.2}, "barrier": {"path": "One step, in the reactant's spin, in which one molecule of the co-reactant binds to the centre, and passes a hydrogen to the leaving ligand's donor atom. No other mechanism was searched, and one may be faster. Any complex of the two reactants isn't calculated here. Where a Lewis acid meets a base such as NH3 or H2O, the barrier from their complex can be higher by 100 kJ/mol or more.", "no_result": "In 48 tries the learned potential OrbMol-v2 found no saddle point that joins these reactants and products. That doesn't show that there is none."}, "species": [{"species": "YI3", "name": "yttrium triiodide", "formula": "I3Y", "spin": "singlet", "starts_relaxed": {"by the learned potential": 16, "by DFT, until clearly higher": 3}, "in_PBE0-D3(BJ)": {"bonds_to_the_centre": [{"ligand": "I", "count": 3, "distances_Å": {"Y–I": 2.796}, "bond_order": 1.05, "relaxed_force_constant_N_per_m": 139, "ligand's_intrinsic_charge_e": -0.34}], "angles_degrees": {"I–Y–I": [120]}, "centre's_charge_e": {"intrinsic": 1.03, "Bader": 1.97}, "dipole_moment_D": 0.01, "highest_filled_level_eV": -7.73, "orbital_gap_eV": 4.8, "zero_point_energy_kJ_per_mol": 4.4, "entropy_at_298_K_J_per_mol_K": 389, "strongest_harmonic_infrared_bands_[cm⁻¹,km/mol]": [[245, 138]], "atoms_Å": "Y 0.000 0.000 0.000; I 1.331 -1.641 -1.832; I 0.050 2.777 -0.323; I -1.380 -1.137 2.150"}}, {"species": "NH3", "name": "ammonia", "formula": "H3N", "smiles": "N", "spin": "singlet"}, {"species": "YI2(NH2)", "name": "amidodiiodoyttrium", "formula": "H2I2NY", "spin": "singlet", "starts_relaxed": {"by the learned potential": 24, "by DFT, until clearly higher": 3}, "in_PBE0-D3(BJ)": {"bonds_to_the_centre": [{"ligand": "I", "count": 2, "distances_Å": {"Y–I": 2.837}, "bond_order": 0.96, "relaxed_force_constant_N_per_m": 125, "ligand's_intrinsic_charge_e": -0.41}, {"ligand": "NH2", "count": 1, "distances_Å": {"Y–N": 2.082}, "bond_order": 1.11, "relaxed_force_constant_N_per_m": 278, "ligand's_intrinsic_charge_e": -0.35}], "angles_degrees": {"I–Y–I": [129], "I–Y–N": [116]}, "centre's_charge_e": {"intrinsic": 1.17, "Bader": 2.05}, "dipole_moment_D": 2.8, "highest_filled_level_eV": -7.55, "orbital_gap_eV": 5.21, "zero_point_energy_kJ_per_mol": 66.6, "entropy_at_298_K_J_per_mol_K": 387, "strongest_harmonic_infrared_bands_[cm⁻¹,km/mol]": [[236, 59], [544, 150], [600, 133], [1536, 55], [3536, 38]], "atoms_Å": "Y 0.000 0.000 0.000; I 0.534 -2.733 -0.545; I 1.647 2.263 -0.465; N -1.855 0.399 0.859; H -2.214 1.309 1.120; H -2.568 -0.281 1.094"}}, {"species": "HI", "name": "hydrogen iodide", "formula": "HI", "smiles": "I", "spin": "singlet"}], "run_times": ["search over shapes, conformers and spins, with the learned potential OrbMol-v2, 4 runs (2 to 6 atoms): 10 to 41 s each on 4 vCPUs (AMD EPYC).", "PBE0-D3(BJ) relaxations and vibrations, in the DFT code, 4 runs (2 to 6 atoms): 7 to 989 s each on 4 vCPUs (AMD EPYC).", "single points in four functionals, with PBE0's charges and bond orders, in the DFT code, 4 runs (2 to 6 atoms): 8 to 172 s each on 4 vCPUs (AMD EPYC).", "PBE0 single points without and with spin–orbit coupling, in the DFT code, 4 runs (2 to 6 atoms): 3 to 15 s each on 4 vCPUs (AMD EPYC).", "CCSD(T) in a triple-zeta basis, and MP2 in a quadruple-zeta one, in the DFT code, 2 runs (4 to 6 atoms): 46 to 59 s each on 16 vCPUs (AMD EPYC).", "CCSD(T) in a triple-zeta basis, and MP2 in a quadruple-zeta one, in the DFT code, 2 runs (2 to 4 atoms): 3 s each on 4 vCPUs (AMD EPYC).", "search for the saddle point, with the learned potential OrbMol-v2 (8 atoms): 169 s on 4 vCPUs (AMD EPYC)."]}